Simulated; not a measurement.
{"formula": "Mg4Rh5Ge", "space_group": "P4/mmm", "property": "plasma frequency and Fermi velocity", "method": {"name": "r²SCAN", "program": "The DFT code and BoltzTraP2 26.3.1", "known_error": "In our tests on 28 metals, its plasma frequencies missed the measured ones by 13% in the median and were mostly too high, most of all in the magnets Fe and FeSn, at 1.7 and 2.6 times the measured."}, "notes": ["BoltzTraP2 interpolated the bands from 366 irreducible k-points. The sums over the Fermi surface are at 300 K, without spin–orbit coupling. The plasma frequency is Drude's, unscreened. All electrons are taken to have one mean free path λ, which isn't calculated. Correlations that make electrons heavier are left out."], "values": {"plasma_frequency_eV": 5.23, "rms_fermi_velocity_1e5_m_per_s": 6.83, "resistivity_times_mean_free_path_1e-16_ohm_m2": 12.7, "lowest_plasma_frequency_eV": 3.7, "highest_plasma_frequency_eV": 5.85, "resistivity_times_mean_free_path_along_best_axis_1e-16_ohm_m2": 10.0, "resistivity_times_mean_free_path_along_worst_axis_1e-16_ohm_m2": 27.6}, "structure": {"cell": {"a": 3.06, "c": 15.49}, "sites": [["Mg", "2g", 0, 0, 0.1002], ["Mg", "2g", 0, 0, 0.2986], ["Rh", "1c", 0.5, 0.5, 0], ["Rh", "2h", 0.5, 0.5, 0.2009], ["Rh", "2h", 0.5, 0.5, 0.4099], ["Ge", "1b", 0, 0, 0.5]], "relaxed_in": "r²SCAN", "starting_structure": "a calculated one from the Alexandria database"}, "ground_state": {"method": "r²SCAN", "program": "dft", "energy_above_hull_meV_per_atom": 73, "magnetic_order": "none"}, "notes_on_the_results": {"notes": ["The plasma frequency is 5.85 eV in the ab plane and 3.70 along c, with a root mean square of 5.23. On their own k-mesh, these sums have 0.33 states per eV and atom at the Fermi level.", "The resistivity times λ is 10.0 × 10⁻¹⁶ Ω m² in the ab plane and 27.6 along c, with a harmonic mean of 12.7."]}, "run_times": {"this_property": ["r²SCAN single point with band energies (10 atoms, 324 k-points, bands at 63 k-points): 28 s on 4 vCPUs (Intel Xeon).", "r²SCAN single point with band energies, 4 runs (10 atoms, 324 k-points): from 7 s (bands at 144 k-points) to 16 s (bands at 320 k-points) on 16 vCPUs, summing to 47 s.", "BoltzTraP2, band interpolation and Boltzmann transport, 3 runs (10 atoms): from 13 s (12 bands, 366 irreducible k-points) to 17 s (12 bands, 144 irreducible k-points) on 4 vCPUs (AMD EPYC), summing to 45 s.", "Together these used 17 vCPU-minutes."]}}